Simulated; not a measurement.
{"formula": "ZrIrZn2", "space_group": "Pmmn", "property": "Mössbauer parameters", "of": {"nucleus": "193Ir"}, "method": {"name": "r²SCAN", "program": "dft", "known_error": "These runs use's own PAW data, which differ from the ground state's."}, "notes": ["Spin–orbit coupling is left out, which can move the gradients at and beside Ir. In our tests it moved some heavy elements' by next to nothing, and Bi's in Bi₂Se₃ by over half."], "caution": "The crystal's structure or ground state is in some doubt; see the notes after the results.", "values": {"sites": {"Ir": {"isomer_shift_mm_per_s": 0.75, "quadrupole_splitting_mm_per_s": -1.32, "Vzz_1e21_V_per_m2": -8.35, "asymmetry": 0.4, "Vzz_axis": "along b (towards a neighbouring Zr)"}}}, "structure": {"origin_choice": 2, "cell": {"a": 4.503, "b": 5.747, "c": 4.859}, "sites": [["Zr", "2a", 0.25, 0.25, 0.1275], ["Ir", "2b", 0.25, 0.75, 0.1892], ["Zn", "4e", 0.25, 0.5089, 0.6497]], "relaxed_in": "r²SCAN", "starting_structure": "a calculated one from the Alexandria database"}, "ground_state": {"method": "r²SCAN", "program": "dft", "energy_above_hull_meV_per_atom": 66, "magnetic_order": "none"}, "notes_on_the_results": {"notes": ["The parameters are for atoms at rest. Velocities are for the γ ray of 73 keV. The splitting has the sign of eQVzz, for the ground level's tabulated quadrupole moment Q of +751 mb (Stone, IAEA, INDC(NDS)-0833, 2021).", "By Löwdin's projections in the DFT code, Ir's d orbitals hold 8.23 electrons, and dxy + dx²−y² − (dxz + dyz)/2 − dz² is 0.00, with z along the axis of Vzz. These counts move charge from anions to cations, so they compare only between sites with like neighbours, and to about 0.03 electron. A positive imbalance makes Vzz more positive, but uneven p orbitals, which aren't counted, often outweigh it.", "The isomer shift is against Ir metal, from the density at the nucleus by a straight line that is fitted to the measured shifts of 7 sites. So few sites make the known error itself unsure, and five of them are complex ions, which we calculated in salts of our own choice.", "The remaining notes are on the crystal's structure and ground state.", "Started from a learned potential's guess instead, DFT relaxes the crystal into another form, with space group Pmmn and 16.42 Å³ per atom, which is 14 meV per atom lower, and which the energy above the hull doesn't count."]}, "run_times": {"this_property": ["r²SCAN single point with electric field gradients (8 atoms, 3,120 k-points): 69 s on 4 vCPUs (Intel Xeon).", "r²SCAN single point with electric field gradients on a coarser k-mesh as a check (8 atoms, 1,440 k-points): 77 s on 4 vCPUs (Intel Xeon).", "r²SCAN single point (8 atoms, 672 k-points): 37 s on 4 vCPUs (Intel Xeon).", "Together these used 12 vCPU-minutes."]}}